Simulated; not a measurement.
{"formula": "CuCrTe4", "space_group": "P2/m", "property": "band gap", "method": {"name": "HSE06, without phonons or spin–orbit coupling", "program": "dft", "known_error": "In our tests HSE06 left no gap in two magnets that are measured to have one of about 1 eV or more."}, "notes": ["The calculation keeps the crystal's symmetry, so it could miss a gap that needs orbitals or charges to order, or atoms to pair.", "The remaining notes are on the crystal's structure and ground state.", "r²SCAN+rVV10 can give a metal moments that are too large, or that the real one lacks, and can choose the wrong order."], "values": {"band_gap_eV": 0.0}, "structure": {"cell": {"a": 5.566, "b": 3.954, "c": 7.132, "beta": 91.08}, "sites": [["Cu", "1a", 0, 0, 0], ["Cr", "1f", 0, 0.5, 0.5], ["Te", "2m", 0.297, 0, 0.374], ["Te", "2n", 0.2122, 0.5, 0.8454]], "relaxed_in": "r²SCAN+rVV10", "starting_structure": "a guess, made by putting other elements into another crystal's structure, and relaxing or resizing it with learned potentials"}, "ground_state": {"method": "r²SCAN+rVV10", "program": "dft", "energy_above_hull_meV_per_atom": 25, "band_gap_eV": 0.0, "band_gap_with_spin_orbit_eV": 0.0, "magnetic_order": "antiferromagnetic"}, "notes_on_the_results": {"notes": ["The valence and conduction bands overlap, by at least 0.55 eV."]}, "run_times": {"this_property": ["HSE06 single point with band energies (12 atoms, 48 k-points, bands at 8 k-points, spin-polarised): 90 s on 16 vCPUs (AMD EPYC).", "HSE06 single point with band energies (12 atoms, 48 k-points, bands at 8 k-points, spin-polarised): 71 s on 32 vCPUs (AMD EPYC).", "PBEsol+U single point, 6 runs (12 atoms, 12 k-points, spin-polarised): 8 to 19 s each on 4 vCPUs (AMD EPYC), summing to 90 s.", "PBEsol+U search for the lowest filling of the orbitals (12 atoms, 12 k-points, spin-polarised, light settings): 7 s on 4 vCPUs (AMD EPYC).", "Together these used 68 vCPU-minutes."]}}